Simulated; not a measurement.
{"formula": "ErV2Ga4", "space_group": "I4/mmm", "property": "Bader charges", "method": {"name": "r²SCAN, with Bader's analysis of the density", "program": "our DFT code", "known_error": "In our tests on ten compounds of lanthanides with 4f in the core, our DFT code's charge on the lanthanide was 0.03 to 0.08 e higher than VASP's, and no other element's differed by more."}, "notes": ["A Bader charge is not an oxidation state: in a salt it's usually smaller, and in an alloy it also counts how the atoms share the space.", "Our own script averages the atoms' charges, and gives any maximum of the density on a bond between two like atoms of a non-metal or metalloid to those atoms.", "Electrons between the atoms, as in an electride, count as an atom's unless the density has a maximum there.", "The remaining notes are on the crystal's structure and ground state.", "Er is calculated as trivalent, with its 4f electrons held in the core, so their moment and levels are left out. Its PAW file is pslibrary's, regenerated with an added f projector that was set by agreement with VASP."], "caution": "The crystal's structure or ground state is in some doubt; see the notes after the results.", "structure": {"cell": {"a": 6.576, "c": 5.287}, "sites": [["Er", "2a", 0, 0, 0], ["V", "4d", 0, 0.5, 0.25], ["Ga", "8h", 0.3038, 0.3038, 0]], "relaxed_in": "r²SCAN", "starting_structure": "a measured one from the Crystallography Open Database"}, "values": {"mean_charges_e": {"Er": 1.49, "V": 0.67, "Ga": -0.71}, "mean_basin_volumes_Å3": {"Er": 15.6, "V": 12.6, "Ga": 18.4}}, "ground_state": {"method": "r²SCAN", "program": "our DFT code", "energy_above_hull_meV_per_atom": 0, "magnetic_order_without_4f_moments": "antiferromagnetic"}, "notes_on_the_results": {"notes": ["The remaining notes are on the crystal's structure and ground state.", "Only some starts reach its moments, and DFT often gives such a metal moments that the real one lacks, so this one's may not be real."]}, "run_times": {"this_property": ["Our DFT code, r²SCAN single point with Bader charges (14 atoms, 384 k-points, spin-polarised): 20 s on 16 vCPUs (AMD EPYC)."]}}